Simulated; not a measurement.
{"material": "Cr(110) on MoB(112) (α-MoB structure)", "family": "metal films on ceramics with which they would react", "design": {"metal": "Cr(110)", "substrate": "MoB(112)"}, "interface": "Cr(110) on MoB(112) (α-MoB structure)", "metal_structure": "bcc", "model": "A clean film on a clean face, at 0 K. It is strained to a common cell with at least six of its atoms to a layer, and never to a smaller one or a multiple of that, even where the two lattices match, so it usually meets the face at many different sites. The work of adhesion is the work to part them, or twice the metal's surface energy if that is less. The contact angle follows from it by the Young–Dupré equation.", "method": "r²SCAN+rVV10 with PAW at 450 eV, in our DFT code. The learned potential PET-MAD searched for the face's reconstruction and the film's placing, and DFT relaxed the lowest that it found, with the ceramic's lower half held and the film's outer layers rigid. There is no dipole correction. Each material's crystal and surface energy, and an insulator's band edges, were calculated once beforehand, and aren't among this design's timed runs.", "check_against_measurements": {"summary": "This method failed its check. On 45 pairs that would react, changes in the work of adhesion were 1.3 J/m² from those of liquid drops, mostly read at second hand, where 0.45 was allowed and predicting none gives 0.94. Under half of the large changes had the right sign. The drops' works were divided by 0.78, for temperature. A real drop lies on the products of its reaction, while this film lies on the unreacted crystal. The angle was not scored, and the height and any barrier are unchecked.", "properties": {}}, "warnings": ["This method makes chromium far too magnetic, with 2.4 to 2.8 μB inside test films and a lattice constant of 2.945 Å in our DFT code, and 2.7 μB and 2.950 Å for the crystal in VASP, against a measured 0.62 μB and 2.884 Å (as quoted by Harris-Lee et al. 2021, arXiv:2103.02532). Held nonmagnetic, in cells of other strains, its surface energy was a quarter higher, and its work to part about 0.1 J/m² higher on three oxides and 1.0 higher on one nitride. So its values needn't be real chromium's.", "The pair was screened for reactions by a potential with no spin, which can miss this metal's."], "work_of_adhesion_J_per_m2": 4.43, "work_to_part_J_per_m2": 4.43, "work_to_part_before_sides_relax_J_per_m2": 4.85, "work_to_part_by_PET_MAD_J_per_m2": 5.02, "given_back_as_sides_relax_J_per_m2": {"film": 0.14, "ceramic": 0.28}, "contact_angle_degrees": 66, "metal_surface_energy_J_per_m2": 3.13, "ceramic_surface_energy_mean_of_both_faces_J_per_m2": 3.06, "first_layer_above_highest_ceramic_atom_angstrom": 1.79, "first_layer_to_nearest_ceramic_atom": {"Cr–B": {"least_angstrom": 2.17, "mean_angstrom": 2.38, "film_atoms": 12, "film_atoms_near_the_least": 10, "near_means_within_angstrom": 0.35}, "Cr–Mo": {"least_angstrom": 2.43, "mean_angstrom": 2.7, "film_atoms": 12, "film_atoms_near_the_least": 6, "near_means_within_angstrom": 0.35}}, "in_the_top_angstrom_of_a_cell_of_the_bare_face": "4 B and 4 Mo", "area_angstrom2": 77.0, "film_principal_strains": [0.05, -0.004], "angle_as_laid_between_film_shortest_in_plane_bond_and_face_shortest_repeat_degrees": 56.1, "k_mesh": [3, 3, 1], "crystals": ["MoB is indexed in I41/amd, with a = 3.111 Å, c = 16.931 Å, as DFT relaxed it. It started from the Crystallography Open Database's entry 9008953, which PET-MAD relaxed first."], "structure_relaxed_by_PET_MAD": {"cell_angstrom": [[0.0, 8.747, 0.0], [-8.8, 0.0, 0.0], [0.0, 0.0, 25.8]], "elements": ["B", "B", "B", "B", "Mo", "Mo", "Mo", "Mo", "Mo", "Mo", "Mo", "Mo", "B", "B", "B", "B", "B", "B", "B", "B", "Mo", "Mo", "Mo", "Mo", "Mo", "Mo", "Mo", "Mo", "B", "B", "B", "B", "B", "B", "B", "B", "Mo", "Mo", "Mo", "Mo", "Mo", "Mo", "Mo", "Mo", "B", "B", "B", "B", "B", "B", "B", "B", "Mo", "Mo", "Mo", "Mo", "Mo", "Mo", "Mo", "Mo", "B", "B", "B", "B", "Cr", "Cr", "Cr", "Cr", "Cr", "Cr", "Cr", "Cr", "Cr", "Cr", "Cr", "Cr", "Cr", "Cr", "Cr", "Cr", "Cr", "Cr", "Cr", "Cr", "Cr", "Cr", "Cr", "Cr", "Cr", "Cr", "Cr", "Cr", "Cr", "Cr", "Cr", "Cr", "Cr", "Cr", "Cr", "Cr", "Cr", "Cr", "Cr", "Cr", "Cr", "Cr", "Cr", "Cr", "Cr", "Cr", "Cr", "Cr"], "positions_angstrom": [[-1.114, 6.449, 5.5], [-5.514, 6.449, 5.5], [-4.388, 2.076, 5.5], [-8.788, 2.076, 5.5], [-2.19, 2.667, 5.799], [-6.59, 2.667, 5.799], [-3.31, 7.04, 5.798], [-7.711, 7.04, 5.798], [-1.107, 0.04, 6.126], [-5.507, 0.04, 6.126], [-4.393, 4.414, 6.125], [-8.794, 4.414, 6.125], [-2.172, 5.077, 5.868], [-6.572, 5.077, 5.868], [-3.328, 0.704, 5.869], [-7.728, 0.704, 5.869], [-3.306, 5.819, 7.602], [-7.706, 5.819, 7.602], [-2.195, 1.445, 7.602], [-6.595, 1.445, 7.602], [-4.374, 2.12, 7.812], [-8.774, 2.12, 7.812], [-1.127, 6.493, 7.812], [-5.528, 6.493, 7.812], [-3.3, 8.232, 8.207], [-7.7, 8.232, 8.207], [-2.2, 3.859, 8.207], [-6.6, 3.859, 8.207], [-4.4, 4.54, 8.384], [0.0, 4.54, 8.384], [-1.1, 0.167, 8.384], [-5.5, 0.167, 8.384], [-1.101, 5.265, 9.733], [-5.512, 5.27, 9.759], [-4.401, 0.892, 9.732], [0.011, 0.897, 9.76], [-2.186, 1.583, 9.895], [-6.594, 1.57, 9.927], [-3.315, 5.955, 9.895], [-7.707, 5.942, 9.927], [-1.106, 7.696, 10.359], [-5.524, 7.7, 10.378], [-4.393, 3.322, 10.359], [-8.775, 3.326, 10.38], [-2.196, 4.006, 10.515], [-6.598, 4.018, 10.552], [-3.305, 8.38, 10.515], [-7.704, 8.391, 10.551], [-3.276, 4.713, 11.914], [-7.713, 4.685, 12.044], [-2.224, 0.34, 11.914], [-6.587, 0.313, 12.044], [-4.39, 1.03, 12.016], [-8.812, 1.062, 12.084], [-1.108, 5.402, 12.017], [-5.485, 5.435, 12.083], [-3.259, 7.092, 12.386], [-7.806, 7.129, 12.432], [-2.24, 2.72, 12.387], [-6.492, 2.756, 12.433], [-4.34, 3.547, 12.762], [-8.757, 3.286, 12.76], [-1.159, 7.92, 12.762], [-5.542, 7.659, 12.76], [-5.75, 9.058, 14.343], [-5.633, 13.118, 14.482], [-8.663, 8.743, 14.482], [-8.545, 13.433, 14.342], [-11.401, 9.089, 14.14], [-11.696, 13.459, 14.143], [-4.249, 11.039, 14.44], [-4.329, 6.778, 14.514], [-7.393, 10.985, 14.525], [-6.906, 6.61, 14.525], [-9.97, 11.148, 14.515], [-10.049, 6.664, 14.44], [-5.703, 11.048, 16.356], [-5.655, 6.686, 16.395], [-8.643, 11.059, 16.396], [-8.596, 6.675, 16.356], [-11.55, 11.098, 16.308], [-11.548, 6.725, 16.306], [-4.211, 8.907, 16.262], [-4.209, 13.258, 16.307], [-7.146, 8.846, 16.331], [-7.152, 13.22, 16.331], [-10.089, 8.884, 16.306], [-10.088, 13.28, 16.262], [-5.683, 8.879, 18.217], [-5.683, 13.252, 18.217], [-8.617, 8.879, 18.217], [-8.617, 13.252, 18.217], [-11.55, 8.879, 18.217], [-11.55, 13.252, 18.217], [-4.216, 11.065, 18.217], [-4.216, 6.692, 18.217], [-7.15, 11.065, 18.217], [-7.15, 6.692, 18.217], [-10.083, 11.065, 18.217], [-10.083, 6.692, 18.217], [-5.683, 11.065, 20.3], [-5.683, 6.692, 20.3], [-8.617, 11.065, 20.3], [-8.617, 6.692, 20.3], [-11.55, 11.065, 20.3], [-11.55, 6.692, 20.3], [-4.216, 8.879, 20.3], [-4.216, 13.252, 20.3], [-7.15, 8.879, 20.3], [-7.15, 13.252, 20.3], [-10.083, 8.879, 20.3], [-10.083, 13.252, 20.3]]}, "structure_relaxed_by_DFT": {"cell_angstrom": [[0.0, 8.747, 0.0], [-8.8, 0.0, 0.0], [0.0, 0.0, 25.8]], "elements": ["B", "B", "B", "B", "Mo", "Mo", "Mo", "Mo", "Mo", "Mo", "Mo", "Mo", "B", "B", "B", "B", "B", "B", "B", "B", "Mo", "Mo", "Mo", "Mo", "Mo", "Mo", "Mo", "Mo", "B", "B", "B", "B", "B", "B", "B", "B", "Mo", "Mo", "Mo", "Mo", "Mo", "Mo", "Mo", "Mo", "B", "B", "B", "B", "B", "B", "B", "B", "Mo", "Mo", "Mo", "Mo", "Mo", "Mo", "Mo", "Mo", "B", "B", "B", "B", "Cr", "Cr", "Cr", "Cr", "Cr", "Cr", "Cr", "Cr", "Cr", "Cr", "Cr", "Cr", "Cr", "Cr", "Cr", "Cr", "Cr", "Cr", "Cr", "Cr", "Cr", "Cr", "Cr", "Cr", "Cr", "Cr", "Cr", "Cr", "Cr", "Cr", "Cr", "Cr", "Cr", "Cr", "Cr", "Cr", "Cr", "Cr", "Cr", "Cr", "Cr", "Cr", "Cr", "Cr", "Cr", "Cr", "Cr", "Cr"], "positions_angstrom": [[-1.114, 6.449, 5.5], [-5.514, 6.449, 5.5], [-4.388, 2.076, 5.5], [-8.788, 2.076, 5.5], [-2.19, 2.667, 5.799], [-6.59, 2.667, 5.799], [-3.31, 7.04, 5.798], [-7.711, 7.04, 5.798], [-1.107, 0.04, 6.126], [-5.507, 0.04, 6.126], [-4.393, 4.414, 6.125], [-8.794, 4.414, 6.125], [-2.172, 5.077, 5.868], [-6.572, 5.077, 5.868], [-3.328, 0.704, 5.869], [-7.728, 0.704, 5.869], [-3.306, 5.819, 7.602], [-7.706, 5.819, 7.602], [-2.195, 1.445, 7.602], [-6.595, 1.445, 7.602], [-4.374, 2.12, 7.812], [-8.774, 2.12, 7.812], [-1.127, 6.493, 7.812], [-5.528, 6.493, 7.812], [-3.3, 8.232, 8.207], [-7.7, 8.232, 8.207], [-2.2, 3.859, 8.207], [-6.6, 3.859, 8.207], [-4.4, 4.54, 8.384], [0.0, 4.54, 8.384], [-1.1, 0.167, 8.384], [-5.5, 0.167, 8.384], [-1.096, 5.261, 9.725], [-5.506, 5.263, 9.748], [-4.404, 0.888, 9.725], [0.006, 0.89, 9.748], [-2.197, 1.573, 9.881], [-6.602, 1.567, 9.902], [-3.304, 5.946, 9.881], [-7.699, 5.941, 9.902], [-1.102, 7.679, 10.357], [-5.511, 7.686, 10.366], [-4.399, 3.306, 10.357], [-8.79, 3.313, 10.366], [-2.208, 4.013, 10.515], [-6.603, 4.007, 10.538], [-3.292, 8.386, 10.514], [-7.698, 8.381, 10.538], [-3.276, 4.712, 11.94], [-7.711, 4.673, 12.017], [-2.224, 0.338, 11.94], [-6.59, 0.3, 12.017], [-4.413, 1.043, 11.99], [-8.809, 1.062, 12.039], [-1.088, 5.416, 11.99], [-5.492, 5.435, 12.039], [-3.27, 7.097, 12.348], [-7.781, 7.128, 12.398], [-2.23, 2.723, 12.348], [-6.52, 2.755, 12.398], [-4.352, 3.528, 12.729], [-8.783, 3.3, 12.722], [-1.149, 7.901, 12.728], [-5.518, 7.673, 12.722], [-5.749, 9.026, 14.447], [-5.664, 13.167, 14.555], [-8.636, 8.794, 14.555], [-8.551, 13.4, 14.447], [-11.501, 9.009, 14.326], [-11.599, 13.382, 14.326], [-4.237, 11.062, 14.53], [-4.321, 6.752, 14.575], [-7.292, 11.036, 14.651], [-7.008, 6.663, 14.65], [-9.979, 11.126, 14.575], [-10.063, 6.689, 14.529], [-5.693, 11.069, 16.606], [-5.668, 6.714, 16.638], [-8.632, 11.087, 16.638], [-8.606, 6.695, 16.606], [-11.546, 11.099, 16.553], [-11.554, 6.726, 16.553], [-4.214, 8.915, 16.548], [-4.206, 13.266, 16.573], [-7.151, 8.878, 16.609], [-7.149, 13.251, 16.608], [-10.094, 8.893, 16.573], [-10.086, 13.288, 16.548], [-5.683, 8.894, 18.653], [-5.683, 13.268, 18.653], [-8.617, 8.894, 18.653], [-8.617, 13.268, 18.653], [-11.55, 8.894, 18.653], [-11.55, 13.268, 18.653], [-4.216, 11.081, 18.653], [-4.216, 6.708, 18.653], [-7.15, 11.081, 18.653], [-7.15, 6.708, 18.653], [-10.083, 11.081, 18.653], [-10.083, 6.708, 18.653], [-5.683, 11.081, 20.735], [-5.683, 6.708, 20.735], [-8.617, 11.081, 20.735], [-8.617, 6.708, 20.735], [-11.55, 11.081, 20.735], [-11.55, 6.708, 20.735], [-4.216, 8.894, 20.736], [-4.216, 13.268, 20.736], [-7.15, 8.894, 20.736], [-7.15, 13.268, 20.736], [-10.083, 8.894, 20.736], [-10.083, 13.268, 20.736]]}, "notes_on_the_results": {"warnings": ["By PET-MAD's energies of known phases, these two would react, by 0.05 eV an atom. This is their contact before any new phase has grown."]}, "run_times": ["search of a film's placings with PET-MAD (112 atoms): 90 s on 16 vCPUs (Intel Xeon).", "r²SCAN+rVV10 relaxation of a slab in our DFT code (112 atoms): 439 s on 60 vCPUs (Intel Xeon).", "r²SCAN+rVV10 relaxation of a slab in our DFT code, 6 runs (48 to 64 atoms): 47 to 435 s each on 16 vCPUs (Intel Xeon)."]}